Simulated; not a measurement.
{"formula": "Y2Cr4Zn3C3", "space_group": "C2/c", "property": "electric field gradients and quadrupole couplings", "method": {"name": "r²SCAN", "program": "dft", "known_error": "In our tests on 74 crystals, none a known magnet or with a U, 83 quadrupole couplings lay typically 10% from the measured ones, but small ones can be far off, and in four salts with nearly degenerate d orbitals Fe's Mössbauer splittings were mostly 1.6 to 3 times too large."}, "notes": ["The gradients are for atoms at rest. Vzz is the tensor's principal value of largest size. A coupling is the size of eQVzz/h, for the isotope's tabulated quadrupole moment Q (Stone, IAEA, INDC(NDS)-0833, 2021). A site's number counts its element's sites in the structure's order.", "The gradients are those of the magnetic state, whose order, uneven filling of the orbitals or slight distortion can give a site a gradient or an asymmetry that the structure's symmetry forbids. Where it makes a site's atoms differ, the largest is given. An NQR line leaves out the hyperfine field of that order, which would split it.", "The remaining notes are on the crystal's structure and ground state.", "r²SCAN puts the magnetic metals Cr, Fe and Co too low in energy beside many of their compounds, so one that has been made can seem unstable, most of all where that element is among its competing phases.", "r²SCAN can give a metal moments that are too large, or that the real one lacks, and can choose the wrong order."], "caution": "Some of these results are doubtful; see the notes after them.", "structure": {"cell": {"a": 9.258, "b": 5.344, "c": 13.583, "beta": 103.2}, "sites": [["Y", "8f", 0.0396, 0.0789, 0.8816], ["Cr", "8f", 0.1075, 0.4047, 0.0713], ["Cr", "8f", 0.2325, 0.423, 0.4286], ["Zn", "4e", 0, 0.4238, 0.25], ["Zn", "8f", 0.248, 0.1651, 0.25], ["C", "4c", 0.25, 0.25, 0], ["C", "8f", 0.0889, 0.2675, 0.4998]], "relaxed_in": "r²SCAN", "starting_structure": "a calculated one from the Open Quantum Materials Database"}, "values": {"sites": {"Y": {"Vzz_1e21_V_per_m2": 4.44, "asymmetry": 0.62}, "Cr1": {"Vzz_1e21_V_per_m2": 2.38, "asymmetry": 0.98, "isotope": "53Cr", "quadrupole_coupling_size_MHz": 8.64, "highest_NQR_line_MHz": 4.96}, "Cr2": {"Vzz_1e21_V_per_m2": 2.38, "asymmetry": 1.0, "isotope": "53Cr", "quadrupole_coupling_size_MHz": 8.65, "highest_NQR_line_MHz": 4.99}, "Zn1": {"Vzz_1e21_V_per_m2": -3.54, "asymmetry": 0.12, "Vzz_axis": "at 84° to its shortest bond (to Zn)", "isotope": "67Zn", "quadrupole_coupling_size_MHz": 10.4, "highest_NQR_line_MHz": 3.13}, "Zn2": {"Vzz_1e21_V_per_m2": -4.08, "asymmetry": 0.08, "Vzz_axis": "at 89° to its shortest bond (to Zn)", "isotope": "67Zn", "quadrupole_coupling_size_MHz": 12.0, "highest_NQR_line_MHz": 3.61}, "C1": {"Vzz_1e21_V_per_m2": 0.77, "asymmetry": 0.23}, "C2": {"Vzz_1e21_V_per_m2": -0.58, "asymmetry": 0.71}}}, "ground_state": {"method": "r²SCAN", "program": "dft", "energy_above_hull_meV_per_atom": 14, "magnetic_order": "antiferromagnetic"}, "notes_on_the_results": {"notes": ["At Y, Cr1, Cr2, C1 and C2, a coarser mesh of k-points may change the gradient by up to a quarter, or by 0.04 × 10²¹ V/m² where it is small.", "Where the asymmetry is near 1, Vzz's sign and axis say little."]}, "run_times": {"this_property": ["r²SCAN single point with electric field gradients, 2 runs (24 atoms, spin-polarised): 5.5 min (288 k-points) and 6.0 min (576 k-points) on 16 vCPUs."]}}